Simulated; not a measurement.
{"formula": "Sr7CaN3", "space_group": "P3m1", "property": "magnetic moments under pressure", "method": {"name": "r²SCAN+rVV10, from cells of slightly less and more volume with the shape and atoms relaxed, at 0 K", "program": "dft", "known_error": "In our tests of r²SCAN on three strongly magnetic metals, the net moment's fall with pressure was within 12% of the measured one in two of them, but three times too small in YFe₂, and in 29 crystals whose d ln m/d ln V was 1 or more, another meta-GGA found no magnetic order in half, and typically differed by a factor of two in the rest."}, "notes": ["Its molecules, chains or layers are only weakly bound to one another, so the modulus, and any slope per GPa, is rough."], "caution": "The crystal's structure or ground state is in some doubt; see the notes after the results.", "structure": {"cell": {"a": 7.711, "c": 6.765}, "sites": [["Sr", "1a", 0, 0, 0], ["Sr", "3d", 0.4893, 0.5107, 0.0107], ["Sr", "3d", 0.8433, 0.1567, 0.5799], ["Ca", "1b", "1/3", "2/3", 0.6117], ["N", "3d", 0.1699, 0.8301, 0.7936]], "relaxed_in": "r²SCAN+rVV10", "starting_structure": "a calculated one from the Alexandria database"}, "values": {"log_moment_slope_with_log_volume": -0.76, "hydrostatic_bulk_modulus_GPa": 26.5}, "ground_state": {"method": "r²SCAN+rVV10", "program": "dft", "energy_above_hull_meV_per_atom": 40, "magnetic_order": "ferromagnetic", "kind_of_order_is_decided_in_this_method": false}, "notes_on_the_results": {"notes": ["With 2% less and more volume (steps of 0.02 in ln V), and the shape and atoms relaxed, in the same magnetic order, the pressure changes by +0.56 and −0.50 GPa, which is a bulk modulus of 26.5 GPa. Each 1% of volume changes a by 0.29% and c by 0.42%.", "The integral of the spin density's size, which is 0.19 μB per atom, changes by +1.38% when squeezed and by −1.66% when stretched, so d ln m/d ln V is −0.76. The net moment changes by +0.024 and −0.029 μB per formula unit.", "The remaining notes are on the crystal's structure and ground state.", "The magnetic order is undecided, since no order with opposed spins was tried. DFT often gives a metal weak moments that the real one lacks, so this one's may not be real."]}, "run_times": {"this_property": ["r²SCAN+rVV10 relaxation in a fixed cell, 5 runs (11 atoms, 384 k-points, spin-polarised): from 72 s (2 steps) to 2.0 min (4 steps) on 16 vCPUs, summing to 7.2 min."]}}